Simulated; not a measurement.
{"formula": "NiPd3Si4", "space_group": "P2_1/m", "property": "core-level shift in X-ray photoemission", "of": {"line": "Ni 2p", "reference": "NiAl, in space group 221"}, "method": {"name": "r²SCAN without spin–orbit coupling, with a core electron lifted to the Fermi level on one atom in a supercell of 64 atoms, and the valence electrons relaxed (ΔSCF). Our own script subtracts the reference crystal's result", "program": "VASP 6.6.1", "known_error": "In our tests on 43 lines of metals it missed the measured shifts by 0.3 eV on average, and Pd's and Pt's in intermetallics were about 0.6 too high."}, "notes": ["A positive shift is a higher binding energy than the reference's. The initial-state part is from the level's depth in the ground state, and the screening part is positive where the hole is screened less well than in the reference. Satellites, vibrations and surfaces are left out.", "The level's depth is from the crystal's own cell, and the screening part from two runs of the supercell with the same settings, with the hole and without. There the hole's atom is a species of its own, and the others may have softer PAW files.", "The reference was calculated at its measured structure."], "structure": {"cell": {"a": 5.471, "b": 3.431, "c": 12.009, "beta": 90.19}, "sites": [["Ni", "2e", 0.0029, 0.25, 0.1501], ["Pd", "2e", 0.0065, 0.25, 0.6601], ["Pd", "2e", 0.501, 0.25, 0.0936], ["Pd", "2e", 0.5048, 0.25, 0.5995], ["Si", "2e", 0.1565, 0.25, 0.9619], ["Si", "2e", 0.1767, 0.25, 0.463], ["Si", "2e", 0.6821, 0.25, 0.2787], ["Si", "2e", 0.6971, 0.25, 0.7975]], "relaxed_in": "r²SCAN", "starting_structure": "an ordered model of a disordered alloy, made by putting other elements into a structure from the Materials Project or the Crystallography Open Database and relaxing it with the learned potential PET-OMat"}, "values": {"binding_energy_from_the_fermi_level_eV": 853.35, "binding_energy_shift_eV": 0.55, "initial_state_part_eV": 0.6, "screening_part_eV": -0.06, "counted_from": "the Fermi level", "reference_counted_from": "the Fermi level"}, "ground_state": {"method": "r²SCAN", "program": "our DFT code", "energy_above_hull_meV_per_atom": 37, "magnetic_order": "none"}, "run_times": {"this_property": ["VASP, r²SCAN ground state with its core levels, 2 runs: 33 s (2 atoms, 8,788 k-points) and 6.6 min (16 atoms, 396 k-points) on 16 vCPUs.", "VASP, r²SCAN ΔSCF core-level binding energy from a ground state and a core-hole run, 2 runs: 3.7 min (32 atoms, 4×4×4 k-mesh) and 19 min (64 atoms, 30 k-points) on 16 vCPUs (AMD EPYC).", "Together these used 8.0 vCPU-hours.", "Its runs, timed or not, include those on its reference."]}}